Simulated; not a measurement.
{"formula": "Nb14RhPt", "space_group": "Cmmm", "property": "Bader charges", "method": {"name": "r²SCAN, with Bader's analysis of the density", "program": "our DFT code", "known_error": "In our tests on over 100 crystals, our DFT code's and VASP's mean charges of an element differed by 0.01 e in the median, and by about 0.3 e at most, in perchlorates, where our DFT code's match a calculation with all the electrons."}, "notes": ["Sites are numbered by element in the order of the structure's list, and are given only where an element's atoms differ by 0.05 e or more.", "A Bader charge is not an oxidation state: in a salt it's usually smaller, and in an alloy it also counts how the atoms share the space.", "Our own script averages the atoms' charges, and gives any maximum of the density on a bond between two like atoms of a non-metal or metalloid to those atoms.", "Electrons between the atoms, as in an electride, count as an atom's unless the density has a maximum there.", "The values leave out spin–orbit coupling."], "structure": {"cell": {"a": 6.608, "b": 9.301, "c": 9.101}, "sites": [["Nb", "2a", 0, 0, 0], ["Nb", "2b", 0.5, 0, 0], ["Nb", "4e", 0.25, 0.25, 0], ["Nb", "4f", 0.25, 0.25, 0.5], ["Nb", "8n", 0, 0.249, 0.2556], ["Nb", "8o", 0.2535, 0, 0.2549], ["Rh", "2c", 0.5, 0, 0.5], ["Pt", "2d", 0, 0, 0.5]], "relaxed_in": "r²SCAN", "starting_structure": "a calculated one from the Alexandria database"}, "values": {"mean_charges_e": {"Nb": 0.22, "Rh": -1.35, "Pt": -1.76}, "charges_of_unlike_sites_e": {"Nb1": 0.02, "Nb2": -0.01, "Nb3": 0.08, "Nb4": 0.59, "Nb5": 0.1, "Nb6": 0.33}, "mean_basin_volumes_Å3": {"Nb": 16.9, "Rh": 20.0, "Pt": 22.4}}, "ground_state": {"method": "r²SCAN", "program": "our DFT code", "energy_above_hull_meV_per_atom": 35, "magnetic_order": "none"}, "run_times": {"this_property": ["Our DFT code, r²SCAN single point with Bader charges (16 atoms, 800 k-points): 41 s on 16 vCPUs (AMD EPYC)."]}}